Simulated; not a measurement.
{"formula": "SnGeO4", "space_group": "Cmmm", "property": "large polarons", "method": {"name": "r²SCAN, by Fröhlich's model and Feynman's solution of it, from the band masses, the Born charges and the vibrations at Γ", "program": "dft", "known_error": "In our tests on six simple semiconductors and halides, the electrons' coupling lay within 20% of the value that follows from measurements in five (listed by Devreese, arXiv:cond-mat/0004497) and was half of it in CuCl (whose measured phonon we took from memory), and holes, edges of d or f bands and compounds of Pb, Bi or Po weren't tested."}, "notes": ["Spin–orbit coupling is left out. Where the edge is made of the p, d or f levels of Sn, it can change a mass severalfold, and the other values change with the mass.", "Masses are in electron masses, at the polar phonons' energy from each band edge, and α is the Fröhlich coupling. The model leaves out short-range forces, which can trap a carrier whatever its α.", "The remaining notes are on the crystal's structure and ground state.", "The gap of an oxide of Zn, Cd, In or tetravalent Sn in r²SCAN is often half the real one."], "caution": "Some of these results are doubtful; see the notes after them.", "values": {"electron_frohlich_coupling": 1.04, "electron_polaron_binding_meV": 81, "electron_polaron_mass_m_e": 0.27, "hole_frohlich_coupling": 2.61, "hole_polaron_binding_meV": 210, "hole_polaron_mass_m_e": 2.5, "mean_longitudinal_polar_phonon_meV": 77}, "structure": {"cell": {"a": 6.428, "b": 6.545, "c": 3.043}, "sites": [["Sn", "2a", 0, 0, 0], ["Ge", "2c", 0.5, 0, 0.5], ["O", "4h", 0.2084, 0, 0.5], ["O", "4i", 0, 0.3166, 0]], "relaxed_in": "r²SCAN", "starting_structure": "a calculated one from the Open Quantum Materials Database"}, "ground_state": {"method": "r²SCAN", "program": "dft", "energy_above_hull_meV_per_atom": 51, "magnetic_order": "none"}, "notes_on_the_results": {"notes": ["ε∞ is 4.14 and ε₀ is 12.5, and 1/ε∞ − 1/ε₀, as a mean over directions, is 0.162. The longitudinal polar modes that screen most lie between 46 and 99 meV.", "Electrons, at Γ: the conductivity mass is 0.23, and α uses ⟨√m⟩² = 0.23. Summed over the polar modes, α is 1.04, and with a mean phonon of 77 meV the length √(ħ/2mω) is 14.7 Å. The polaron is bound by 81.4 meV, and its mass is 0.27.", "Holes, at Γ: the conductivity mass is 1.4, and α uses ⟨√m⟩² = 1.5. Summed over the polar modes, α is 2.61, and with a mean phonon of 77 meV the length √(ħ/2mω) is 5.8 Å. That is only a few atomic spacings, so the model's values are rough, and the carrier may well trap itself and hop. The polaron is bound by 210 meV, and its mass is 2.5."]}, "run_times": {"this_property": ["r²SCAN DFPT Γ-point phonons, permittivity and Born charges with their ground state (6 atoms, 216 k-points, 216-point k-mesh for the density and further k-points of its own for the field's response): 48 s on 4 vCPUs (Intel Xeon 6975P-C).", "r²SCAN single point with band energies (6 atoms, 128 k-points, bands at 56 k-points): 6 s on 4 vCPUs (AMD EPYC).", "Together these used 3.6 vCPU-minutes."]}}